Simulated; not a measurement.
{"material": "Ru on InAlAs₂(110)", "family": "semiconductors under one contact", "design": {"semiconductor": "InAlAs2", "face": "(110)", "contact": "Ru"}, "name": "Ru on InAlAs₂(110)", "semiconductor": "InAlAs2", "semiconductor_face": "(110)", "contact": "Ru", "contact_structure": "hcp", "contact_space_group": "P6_3/mmc", "spin": "none, so any magnetic order is left out", "terminating_element": null, "segregated_element": null, "method": "Periodic cells of alternating semiconductor and contact, each with two interfaces and its own orientation of the contact, which takes the strain. The learned potential PET-MAD chose each cell's endings and arrangement. Our DFT code then relaxed all but the semiconductor's middle in r²SCAN (PAW, 480 eV). A barrier joins r²SCAN's Fermi level to the bulk's HSE06 band edges through the electrostatic potential in that middle, with spin–orbit coupling in the valence edge. It and the interface energy are means of the cell's two interfaces. The interface energy is against the bulk semiconductor and the strained contact, whose strain energy is the learned potential's, at the chemical potentials given, which are in the middle of any range that is left free, and against the pure element for any added atoms. That with no reservoir has each cell at the potentials that favour it least, of those that the two crystals allow with the difference between the two mixed elements held as given. A relaxation has settled once its forces are under 0.12 eV/Å and the next step promises under 0.03 eV, or once they are under 0.35 eV/Å and two steps have gained under 0.03 eV.", "check_against_measurements": {"summary": "The calculated electron barriers were compared with 84 published values, for cleanly laid metals and a few silicides on 16 semiconductors, and their difference between two semiconductors under one contact was 0.42 eV off (root mean square), or 0.38 eV without two partly finished cases. Diamond, SiC, GaN and ZnO were then set aside, as their barriers had been 0.6 to 1.2 eV off in separate checks of changing the contact, and on the other eleven it was 0.30 eV off, against 0.58 eV for predicting none, with barriers that were 0.16 eV too low on average, and nearly 0.4 eV on ZnS, ZnTe and CdTe. The difference between two contacts on one III–V crystal was worse than predicting none, and so was that between two nitrides or other such compounds on Si or Ge. On Ge, counting a later comparison, six of the seven contacts that were calculated under 0.35 eV measure 0.49 to 0.60. The ordered alloys, InAs, GaSb, AlSb, AlP, BP, BAs, BeTe, CdSe, the polar faces of CdS, compound contacts on any of these but Si and Ge, hole barriers, interface energies and the effect of changing the face are unchecked.", "properties": {"electron barrier": {"bar": "missed, with an error in a change of 0.42 eV, against a bar of 0.40 and 1.50 for predicting no change, once two partly finished cases are counted", "least_change_taken_as_resolved": "0.45 eV"}}, "failed": {"a barrier's change between two contacts on one III–V crystal": "an error in a change of 0.22 eV, against a bar of 0.40 and 0.17 for predicting no change", "a barrier's change between two nitrides or other such compounds on Si or Ge": "an error in a change of 0.36 eV, against a bar of 0.40 and 0.26 for predicting no change"}}, "notes": ["arsenic's chemical potential is against its layers as r²SCAN relaxed them, which lie much further apart than in grey arsenic", "every interface is clean and at 0 K; the search lets the outer 3 to 4 Å of each crystal mix, which for a reactive metal can take up most or all of the contact, as that may be only 11 Å thick", "the search is short and can miss the lowest arrangement, and the barriers have no image lowering or band bending", "the k-mesh is shifted to leave out the zone's centre, so states at a band's very edge aren't sampled; a negative barrier means that the Fermi level lies in the band, and its size is rough", "VASP supplied the band edges' small steps from the k-mesh to the true extrema, and the spin–orbit shift", "the two mixed elements' chemical potentials differ as the energies of formation of InAs and AlAs do, or as nearly as the contact allows", "InAlAs₂ is an ordered crystal, which stands for the alloy with equal parts"], "caution": "Some of these results are doubtful; see the notes after them.", "electron_barrier_eV": 0.2, "hole_barrier_eV": 1.16, "hse06_band_gap_eV": 1.36, "interface_energy_J_per_m2": 1.1, "interface_energy_with_no_reservoir_J_per_m2": 1.3, "values_are": "means over the cells", "cells_without_a_result": 0, "barrier_standard_error_eV": 0.1, "barrier_standard_error_is": "from the difference between a cell's two interfaces", "chemical_potentials_against_the_elements_eV": {"In": -0.37, "Al": -0.85, "As": -0.37, "Ru": 0.0}, "cells": [{"contact_face": "(0001)", "contact_strains_percent": [2.5, 0.8], "area_angstrom2": 98.1, "formula": "Al23As52In24Ru105", "electron_barrier_eV": 0.16, "hole_barrier_eV": 1.2, "interface_energy_J_per_m2": 1.13, "rough_electron_barriers_at_the_semiconductors_upper_and_lower_faces_from_the_field_in_its_middle_eV": [0.26, 0.07], "depth_of_the_deepest_atom_whose_bonding_differs_from_the_bulks_angstrom": 4.1, "k_mesh": [4, 2, 1], "largest_force_eV_per_angstrom": 0.08, "relaxation_settled": true, "thickest_mixed_layer_angstrom": 0.0, "contact_atoms": 105, "contact_atoms_over_3.6_angstrom_from_the_semiconductors": 75, "structure_from_the_learned_potential": {"lattice_angstrom": [[-8.311, 0.0, 0.0], [-4.156, -11.803, 0.0], [-4.622, -3.654, 40.208]], "species": ["Ru", "Ru", "Ru", "Ru", "Ru", "Ru", "Ru", "Ru", "Ru", "Ru", "Ru", "Ru", "Ru", "Ru", "Ru", "Ru", "Ru", "Ru", "Ru", "Ru", "Ru", "Ru", "Ru", "Ru", "Ru", "Ru", "Ru", "Ru", "Ru", "Ru", "As", "As", "As", "As", "As", "In", "In", "In", "In", "Al", "Al", "Al", "Al", "As", "As", "As", "As", "As", "As", "As", "As", "In", "In", "In", "In", "Al", "Al", "Al", "Al", "As", "As", "As", "As", "As", "As", "As", "As", "In", "In", "In", "In", "Al", "As", "Al", "As", "Al", "As", "Al", "As", "As", "As", "As", "As", "In", "In", "In", "In", "Al", "As", "Al", "As", "Al", "As", "Al", "As", "As", "As", "As", "As", "In", "In", "In", "In", "Al", "As", "Al", "As", "Al", "As", "Al", "As", "As", "As", "In", "As", "In", "As", "In", "In", "Al", "Al", "Al", "As", "As", "As", "As", "As", "As", "As", "Ru", "Ru", "Ru", "Ru", "Ru", "Ru", "Ru", "Ru", "Ru", "Ru", "Ru", "Ru", "Ru", "Ru", "Ru", "Ru", "Ru", "Ru", "Ru", "Ru", "Ru", "Ru", "Ru", "Ru", "Ru", "Ru", "Ru", "Ru", "Ru", "Ru", "Ru", "Ru", "Ru", "Ru", "Ru", "Ru", "Ru", "Ru", "Ru", "Ru", "Ru", "Ru", "Ru", "Ru", "Ru", "Ru", "Ru", "Ru", "Ru", "Ru", "Ru", "Ru", "Ru", "Ru", "Ru", "Ru", "Ru", "Ru", "Ru", "Ru", "Ru", "Ru", "Ru", "Ru", "Ru", "Ru", "Ru", "Ru", "Ru", "Ru", "Ru", "Ru", "Ru", "Ru", "Ru"], "cartesian_positions_angstrom": [[-4.152, -10.008, -18.011], [-4.152, -5.289, -17.99], [-2.764, -7.643, -17.982], [-5.538, -7.644, -17.98], [-6.935, -10.026, -17.966], [-9.68, -10.026, -17.965], [-2.753, -2.927, -17.926], [-5.551, -2.927, -17.927], [-1.382, -0.558, -17.935], [-6.921, -0.558, -17.934], [-8.308, -7.652, -17.924], [-9.678, -5.29, -17.909], [-6.936, -5.289, -17.907], [-8.307, -2.938, -17.893], [-4.152, -0.584, -17.898], [-11.127, -9.234, -15.942], [-5.483, -9.235, -15.941], [-4.148, -11.573, -15.904], [-2.779, -4.538, -15.878], [-5.518, -4.539, -15.877], [-8.304, -9.23, -15.884], [-9.661, -6.895, -15.86], [-6.949, -6.896, -15.859], [-4.151, -2.188, -15.832], [-4.147, -6.927, -15.861], [-1.351, -2.094, -15.833], [-6.95, -2.095, -15.832], [-9.694, -11.603, -15.826], [-6.914, -11.602, -15.827], [-8.304, -4.556, -15.731], [-4.148, -5.396, -14.039], [-4.146, -0.669, -13.96], [-4.15, -8.473, -13.965], [-8.304, -6.293, -13.916], [-8.304, -1.145, -13.881], [-6.784, -9.623, -13.677], [-9.823, -9.619, -13.679], [-6.512, -3.474, -13.622], [-1.784, -3.476, -13.624], [-8.306, -0.093, -11.531], [-4.146, -5.71, -11.489], [-4.149, -0.145, -11.402], [-8.302, -5.857, -11.397], [-10.364, -10.593, -11.355], [-6.243, -10.593, -11.351], [-2.021, -4.468, -11.257], [-6.27, -4.47, -11.258], [-4.148, -7.237, -9.488], [-8.304, -7.302, -9.401], [-8.304, -1.3, -9.353], [-4.149, -1.401, -9.294], [-6.204, -8.859, -9.372], [-10.405, -8.861, -9.373], [-6.265, -2.897, -9.191], [-2.034, -2.896, -9.19], [-4.153, -5.946, -7.31], [-8.309, -5.945, -7.282], [-4.153, 0.023, -7.255], [-8.308, 0.031, -7.251], [-6.228, -10.436, -7.281], [-10.389, -10.436, -7.282], [-6.235, -4.606, -7.242], [-2.07, -4.605, -7.242], [-8.311, -7.249, -5.194], [-4.156, -7.249, -5.194], [-4.156, -1.348, -5.194], [-8.311, -1.348, -5.194], [-10.389, -8.852, -5.194], [-6.233, -8.852, -5.194], [-6.233, -2.951, -5.194], [-2.078, -2.951, -5.194], [-8.311, -5.901, -3.117], [-10.389, -10.455, -3.117], [-4.156, -5.901, -3.117], [-6.233, -10.455, -3.117], [-4.156, 0.0, -3.117], [-6.233, -4.554, -3.117], [0.0, 0.0, -3.117], [-2.078, -4.554, -3.117], [-8.311, -7.249, -1.039], [-4.156, -7.249, -1.039], [-4.156, -1.348, -1.039], [-8.311, -1.348, -1.039], [-10.389, -8.852, -1.039], [-6.233, -8.852, -1.039], [-6.233, -2.951, -1.039], [-2.078, -2.951, -1.039], [-8.311, -5.901, 1.039], [-10.389, -10.455, 1.039], [-4.156, -5.901, 1.039], [-6.233, -10.455, 1.039], [-4.156, 0.0, 1.039], [-6.233, -4.554, 1.039], [0.0, 0.0, 1.039], [-2.078, -4.554, 1.039], [-8.311, -7.249, 3.117], [-4.156, -7.249, 3.117], [-4.156, -1.348, 3.117], [-8.311, -1.348, 3.117], [-10.389, -8.852, 3.117], [-6.233, -8.852, 3.117], [-6.233, -2.951, 3.117], [-2.078, -2.951, 3.117], [-8.311, -5.901, 5.194], [-10.389, -10.455, 5.194], [-4.156, -5.901, 5.194], [-6.233, -10.455, 5.194], [-4.156, 0.0, 5.194], [-6.233, -4.554, 5.194], [0.0, 0.0, 5.194], [-2.078, -4.554, 5.194], [-4.181, -1.111, 7.305], [-4.213, -7.111, 7.249], [-6.015, -2.924, 7.147], [-8.195, -1.49, 7.251], [-6.219, -8.802, 7.182], [-8.293, -7.227, 7.295], [-10.451, -8.751, 7.228], [-2.173, -2.767, 7.135], [-4.406, -6.409, 9.62], [-7.819, -6.657, 9.691], [-7.613, -1.476, 9.689], [-1.805, -5.183, 9.747], [-6.149, -4.08, 9.695], [-9.858, -11.441, 9.753], [-1.744, -0.2, 9.787], [-3.176, -2.696, 9.782], [-11.218, -8.974, 9.834], [-6.232, -9.033, 9.859], [-6.067, -5.799, 11.448], [-4.584, -8.169, 11.435], [-11.497, -10.589, 11.605], [-4.64, -3.429, 11.554], [-1.846, -3.495, 11.645], [-7.432, -3.383, 11.641], [-3.201, -1.076, 11.628], [-3.185, -5.807, 11.709], [-7.462, -8.169, 11.703], [-6.0, -1.105, 11.703], [-6.041, -10.549, 11.72], [-8.762, -10.532, 11.738], [-8.832, -5.792, 11.772], [-0.512, -1.063, 11.754], [-10.084, -8.139, 11.747], [-4.663, -6.603, 13.709], [-3.244, -8.945, 13.735], [-3.254, -4.204, 13.738], [-6.022, -4.24, 13.728], [-10.155, -11.303, 13.755], [-7.36, -6.577, 13.776], [-4.624, -1.885, 13.755], [-1.886, -1.873, 13.78], [-4.608, -11.276, 13.796], [-5.986, -8.911, 13.799], [-7.4, -11.309, 13.793], [-8.75, -4.198, 13.812], [-7.388, -1.879, 13.802], [-8.77, -8.944, 13.818], [-10.178, -6.583, 13.831], [-8.779, -10.528, 15.92], [-11.537, -10.514, 15.895], [-5.999, -1.078, 15.895], [-6.004, -10.516, 15.892], [-0.471, -1.085, 15.888], [-7.375, -3.454, 15.899], [-3.243, -1.088, 15.899], [-1.857, -3.448, 15.889], [-8.764, -5.805, 15.902], [-4.634, -3.45, 15.878], [-3.264, -5.8, 15.885], [-10.175, -8.173, 15.912], [-5.994, -5.8, 15.889], [-4.608, -8.154, 15.88], [-7.381, -8.157, 15.903], [-8.773, -8.934, 18.021], [-3.242, -8.939, 18.023], [-10.168, -11.302, 18.011], [-5.996, -8.937, 18.018], [-4.618, -11.302, 18.007], [-7.393, -1.866, 18.007], [-7.383, -11.301, 18.012], [-1.848, -1.869, 18.008], [-8.776, -4.226, 18.016], [-4.622, -1.865, 18.008], [-3.237, -4.224, 18.008], [-10.167, -6.577, 18.017], [-6.003, -4.226, 18.019], [-4.621, -6.582, 18.02], [-7.384, -6.578, 18.024], [-8.774, -10.524, 20.117], [-11.554, -10.519, 20.128], [-6.018, -1.082, 20.115], [-5.993, -10.518, 20.126], [-0.463, -1.08, 20.12], [-7.396, -3.456, 20.133], [-3.219, -1.083, 20.113], [-1.842, -3.458, 20.133], [-8.775, -5.804, 20.145], [-4.617, -3.452, 20.119], [-3.239, -5.804, 20.141], [-10.173, -8.16, 20.14], [-5.997, -5.805, 20.144], [-4.618, -8.159, 20.147], [-7.373, -8.162, 20.141]]}, "structure_relaxed_in_r2scan": {"lattice_angstrom": [[-8.311, 0.0, 0.0], [-4.156, -11.803, 0.0], [-4.629, -3.654, 40.181]], "species": ["Ru", "Ru", "Ru", "Ru", "Ru", "Ru", "Ru", "Ru", "Ru", "Ru", "Ru", "Ru", "Ru", "Ru", "Ru", "Ru", "Ru", "Ru", "Ru", "Ru", "Ru", "Ru", "Ru", "Ru", "Ru", "Ru", "Ru", "Ru", "Ru", "Ru", "As", "As", "As", "As", "As", "In", "In", "In", "In", "Al", "Al", "Al", "Al", "As", "As", "As", "As", "As", "As", "As", "As", "In", "In", "In", "In", "Al", "Al", "Al", "Al", "As", "As", "As", "As", "As", "As", "As", "As", "In", "In", "In", "In", "Al", "As", "Al", "As", "Al", "As", "Al", "As", "As", "As", "As", "As", "In", "In", "In", "In", "Al", "As", "Al", "As", "Al", "As", "Al", "As", "As", "As", "As", "As", "In", "In", "In", "In", "Al", "As", "Al", "As", "Al", "As", "Al", "As", "As", "As", "In", "As", "In", "As", "In", "In", "Al", "Al", "Al", "As", "As", "As", "As", "As", "As", "As", "Ru", "Ru", "Ru", "Ru", "Ru", "Ru", "Ru", "Ru", "Ru", "Ru", "Ru", "Ru", "Ru", "Ru", "Ru", "Ru", "Ru", "Ru", "Ru", "Ru", "Ru", "Ru", "Ru", "Ru", "Ru", "Ru", "Ru", "Ru", "Ru", "Ru", "Ru", "Ru", "Ru", "Ru", "Ru", "Ru", "Ru", "Ru", "Ru", "Ru", "Ru", "Ru", "Ru", "Ru", "Ru", "Ru", "Ru", "Ru", "Ru", "Ru", "Ru", "Ru", "Ru", "Ru", "Ru", "Ru", "Ru", "Ru", "Ru", "Ru", "Ru", "Ru", "Ru", "Ru", "Ru", "Ru", "Ru", "Ru", "Ru", "Ru", "Ru", "Ru", "Ru", "Ru", "Ru"], "cartesian_positions_angstrom": [[-4.153, -10.012, -17.996], [-4.153, -5.285, -18.0], [-2.754, -7.647, -17.976], [-5.547, -7.646, -17.971], [-6.935, -10.029, -17.956], [-9.681, -10.029, -17.96], [-2.756, -2.931, -17.932], [-5.547, -2.934, -17.933], [-1.392, -0.562, -17.927], [-6.918, -0.558, -17.935], [-8.309, -7.656, -17.952], [-9.694, -5.294, -17.906], [-6.92, -5.295, -17.902], [-8.311, -2.943, -17.911], [-4.154, -0.586, -17.932], [-11.136, -9.228, -15.952], [-5.483, -9.228, -15.949], [-4.151, -11.595, -15.913], [-2.785, -4.524, -15.886], [-5.518, -4.524, -15.883], [-8.306, -9.232, -15.902], [-9.651, -6.885, -15.89], [-6.967, -6.889, -15.888], [-4.15, -2.154, -15.866], [-4.146, -6.933, -15.872], [-1.353, -2.102, -15.875], [-6.956, -2.103, -15.878], [-9.67, -11.613, -15.852], [-6.949, -11.615, -15.847], [-8.308, -4.573, -15.779], [-4.151, -5.411, -14.047], [-4.159, -0.711, -13.912], [-4.155, -8.471, -13.986], [-8.311, -6.324, -13.911], [-8.306, -1.148, -13.874], [-6.796, -9.685, -13.704], [-9.823, -9.678, -13.706], [-6.54, -3.493, -13.651], [-1.764, -3.499, -13.649], [-8.308, -0.081, -11.544], [-4.152, -5.68, -11.499], [-4.155, -0.136, -11.396], [-8.308, -5.843, -11.419], [-10.368, -10.588, -11.352], [-6.251, -10.591, -11.35], [-2.025, -4.463, -11.27], [-6.28, -4.462, -11.274], [-4.153, -7.21, -9.483], [-8.308, -7.29, -9.405], [-8.308, -1.289, -9.35], [-4.154, -1.397, -9.283], [-6.203, -8.845, -9.389], [-10.414, -8.844, -9.39], [-6.272, -2.892, -9.209], [-2.034, -2.89, -9.208], [-4.154, -5.933, -7.314], [-8.309, -5.943, -7.295], [-4.154, 0.029, -7.264], [-8.309, 0.037, -7.261], [-6.228, -10.423, -7.284], [-10.39, -10.422, -7.284], [-6.238, -4.593, -7.241], [-2.069, -4.593, -7.241], [-8.311, -7.249, -5.194], [-4.156, -7.249, -5.194], [-4.156, -1.348, -5.194], [-8.311, -1.348, -5.194], [-10.389, -8.852, -5.194], [-6.233, -8.852, -5.194], [-6.233, -2.951, -5.194], [-2.078, -2.951, -5.194], [-8.311, -5.901, -3.117], [-10.389, -10.455, -3.117], [-4.156, -5.901, -3.117], [-6.233, -10.455, -3.117], [-4.156, 0.0, -3.117], [-6.233, -4.554, -3.117], [0.0, 0.0, -3.117], [-2.078, -4.554, -3.117], [-8.311, -7.249, -1.039], [-4.156, -7.249, -1.039], [-4.156, -1.348, -1.039], [-8.311, -1.348, -1.039], [-10.389, -8.852, -1.039], [-6.233, -8.852, -1.039], [-6.233, -2.951, -1.039], [-2.078, -2.951, -1.039], [-8.311, -5.901, 1.039], [-10.389, -10.455, 1.039], [-4.156, -5.901, 1.039], [-6.233, -10.455, 1.039], [-4.156, 0.0, 1.039], [-6.233, -4.554, 1.039], [0.0, 0.0, 1.039], [-2.078, -4.554, 1.039], [-8.311, -7.249, 3.117], [-4.156, -7.249, 3.117], [-4.156, -1.348, 3.117], [-8.311, -1.348, 3.117], [-10.389, -8.852, 3.117], [-6.233, -8.852, 3.117], [-6.233, -2.951, 3.117], [-2.078, -2.951, 3.117], [-8.311, -5.901, 5.194], [-10.389, -10.455, 5.194], [-4.156, -5.901, 5.194], [-6.233, -10.455, 5.194], [-4.156, 0.0, 5.194], [-6.233, -4.554, 5.194], [0.0, 0.0, 5.194], [-2.078, -4.554, 5.194], [-4.14, -1.122, 7.281], [-4.209, -7.113, 7.257], [-5.989, -2.916, 7.145], [-8.169, -1.474, 7.268], [-6.221, -8.794, 7.183], [-8.307, -7.227, 7.3], [-10.457, -8.775, 7.258], [-2.138, -2.764, 7.128], [-4.407, -6.435, 9.648], [-7.828, -6.703, 9.71], [-7.59, -1.477, 9.719], [-1.78, -5.117, 9.77], [-6.116, -4.06, 9.704], [-9.864, -11.451, 9.748], [-1.77, -0.241, 9.82], [-3.15, -2.669, 9.818], [-11.207, -9.03, 9.841], [-6.229, -9.058, 9.868], [-6.058, -5.789, 11.47], [-4.583, -8.177, 11.461], [-11.496, -10.584, 11.674], [-4.607, -3.409, 11.583], [-1.851, -3.481, 11.706], [-7.412, -3.394, 11.653], [-3.183, -1.09, 11.725], [-3.17, -5.802, 11.721], [-7.447, -8.163, 11.72], [-5.997, -1.079, 11.739], [-6.039, -10.568, 11.732], [-8.778, -10.55, 11.758], [-8.831, -5.796, 11.774], [-0.512, -1.058, 11.774], [-10.091, -8.149, 11.742], [-4.663, -6.605, 13.699], [-3.237, -8.942, 13.753], [-3.258, -4.224, 13.762], [-6.028, -4.239, 13.755], [-10.151, -11.309, 13.791], [-7.361, -6.584, 13.782], [-4.628, -1.887, 13.784], [-1.866, -1.875, 13.826], [-4.607, -11.286, 13.802], [-5.993, -8.924, 13.809], [-7.399, -11.308, 13.818], [-8.746, -4.216, 13.805], [-7.392, -1.885, 13.808], [-8.773, -8.948, 13.804], [-10.175, -6.593, 13.827], [-8.781, -10.519, 15.918], [-11.551, -10.506, 15.884], [-6.009, -1.073, 15.887], [-6.006, -10.512, 15.88], [-0.465, -1.079, 15.877], [-7.383, -3.445, 15.879], [-3.251, -1.086, 15.891], [-1.855, -3.452, 15.87], [-8.768, -5.799, 15.88], [-4.638, -3.444, 15.865], [-3.272, -5.803, 15.881], [-10.178, -8.159, 15.888], [-5.996, -5.799, 15.869], [-4.618, -8.144, 15.863], [-7.386, -8.153, 15.879], [-8.784, -8.946, 17.989], [-3.25, -8.946, 18.016], [-10.169, -11.31, 18.011], [-6.007, -8.945, 18.017], [-4.622, -11.317, 17.99], [-7.399, -1.877, 17.996], [-7.393, -11.312, 18.009], [-1.854, -1.875, 18.002], [-8.782, -4.233, 17.989], [-4.632, -1.874, 18.0], [-3.246, -4.232, 17.995], [-10.171, -6.588, 18.006], [-6.011, -4.236, 18.015], [-4.63, -6.59, 17.992], [-7.395, -6.587, 18.006], [-8.784, -10.517, 20.134], [-11.561, -10.511, 20.127], [-6.033, -1.074, 20.13], [-6.004, -10.503, 20.12], [-0.472, -1.073, 20.13], [-7.401, -3.444, 20.139], [-3.221, -1.082, 20.125], [-1.857, -3.446, 20.134], [-8.782, -5.8, 20.14], [-4.633, -3.448, 20.131], [-3.245, -5.794, 20.15], [-10.181, -8.15, 20.136], [-6.008, -5.795, 20.141], [-4.63, -8.153, 20.151], [-7.385, -8.149, 20.135]]}}, {"contact_face": "(0001)", "contact_strains_percent": [5.9, -0.3], "area_angstrom2": 73.6, "formula": "Al17As38In15Ru88", "electron_barrier_eV": 0.24, "hole_barrier_eV": 1.12, "interface_energy_J_per_m2": 1.06, "rough_electron_barriers_at_the_semiconductors_upper_and_lower_faces_from_the_field_in_its_middle_eV": [0.42, 0.06], "depth_of_the_deepest_atom_whose_bonding_differs_from_the_bulks_angstrom": 4.2, "k_mesh": [4, 4, 1], "largest_force_eV_per_angstrom": 0.106, "relaxation_settled": true, "thickest_mixed_layer_angstrom": 0.0, "contact_atoms": 88, "contact_atoms_over_3.6_angstrom_from_the_semiconductors": 66, "structure_from_the_learned_potential": {"lattice_angstrom": [[4.156, 5.901, 0.0], [-8.311, 5.901, 0.0], [-3.467, -1.166, 40.023]], "species": ["Ru", "Ru", "Ru", "Ru", "Ru", "Ru", "Ru", "Ru", "Ru", "Ru", "Ru", "Ru", "Ru", "Ru", "Ru", "Ru", "Ru", "Ru", "Ru", "Ru", "Ru", "Ru", "As", "As", "As", "As", "Al", "Al", "As", "Al", "As", "In", "As", "As", "In", "In", "Al", "Al", "Al", "As", "As", "As", "As", "As", "As", "In", "In", "In", "Al", "As", "Al", "As", "Al", "As", "As", "As", "As", "In", "In", "In", "Al", "As", "Al", "As", "Al", "As", "As", "As", "As", "In", "In", "In", "Al", "As", "Al", "As", "Al", "As", "As", "In", "As", "As", "In", "In", "Al", "Al", "As", "As", "As", "As", "As", "As", "Ru", "Ru", "Ru", "Ru", "Ru", "Ru", "Ru", "Ru", "Ru", "Ru", "Ru", "Ru", "Ru", "Ru", "Ru", "Ru", "Ru", "Ru", "Ru", "Ru", "Ru", "Ru", "Ru", "Ru", "Ru", "Ru", "Ru", "Ru", "Ru", "Ru", "Ru", "Ru", "Ru", "Ru", "Ru", "Ru", "Ru", "Ru", "Ru", "Ru", "Ru", "Ru", "Ru", "Ru", "Ru", "Ru", "Ru", "Ru", "Ru", "Ru", "Ru", "Ru", "Ru", "Ru", "Ru", "Ru", "Ru", "Ru", "Ru", "Ru", "Ru", "Ru", "Ru", "Ru", "Ru", "Ru"], "cartesian_positions_angstrom": [[-5.102, 4.114, -15.784], [-5.815, 9.454, -15.784], [-2.831, 5.714, -15.763], [0.175, 1.95, -15.753], [2.129, 6.238, -15.747], [-3.524, 11.091, -15.748], [-2.362, 2.987, -15.744], [-5.389, 6.755, -15.748], [-0.545, 7.336, -15.749], [-0.154, 4.604, -15.738], [-3.142, 8.345, -15.716], [-3.495, 4.252, -13.745], [-1.217, 5.898, -13.727], [-4.201, 9.59, -13.709], [1.481, 4.749, -13.708], [-6.405, 7.996, -13.692], [-6.07, 5.297, -13.647], [-1.542, 8.544, -13.663], [1.041, 7.439, -13.623], [3.762, 6.355, -13.545], [-0.734, 3.216, -13.466], [-3.739, 6.903, -13.363], [-2.579, 3.09, -11.877], [-4.928, 8.303, -11.794], [2.081, 6.1, -11.769], [0.455, 1.919, -11.754], [-3.446, 10.911, -11.682], [-0.202, 4.932, -11.673], [-1.924, 7.123, -11.692], [-4.576, 5.214, -11.658], [-4.015, 10.45, -9.304], [-6.167, 8.892, -9.4], [-4.277, 4.597, -9.272], [-0.017, 4.512, -9.261], [-2.046, 8.68, -9.384], [-2.167, 3.03, -9.221], [-4.092, 11.812, -7.267], [-0.005, 5.892, -7.245], [-4.21, 5.922, -7.226], [2.083, 7.195, -7.294], [-6.226, 7.3, -7.309], [-2.089, 7.187, -7.258], [-4.156, 4.554, -5.194], [-4.156, 10.455, -5.194], [0.0, 4.554, -5.194], [-2.078, 8.852, -5.194], [2.078, 2.951, -5.194], [-2.078, 2.951, -5.194], [-4.156, 5.901, -3.117], [-2.078, 7.249, -3.117], [4.156, 5.901, -3.117], [-6.233, 7.249, -3.117], [0.0, 5.901, -3.117], [2.078, 7.249, -3.117], [-4.156, 4.554, -1.039], [-4.156, 10.455, -1.039], [0.0, 4.554, -1.039], [-2.078, 8.852, -1.039], [2.078, 2.951, -1.039], [-2.078, 2.951, -1.039], [-4.156, 5.901, 1.039], [-2.078, 7.249, 1.039], [4.156, 5.901, 1.039], [-6.233, 7.249, 1.039], [0.0, 5.901, 1.039], [2.078, 7.249, 1.039], [-4.156, 4.554, 3.117], [-4.156, 10.455, 3.117], [0.0, 4.554, 3.117], [-2.078, 8.852, 3.117], [2.078, 2.951, 3.117], [-2.078, 2.951, 3.117], [-4.156, 5.901, 5.194], [-2.078, 7.249, 5.194], [4.156, 5.901, 5.194], [-6.233, 7.249, 5.194], [0.0, 5.901, 5.194], [2.078, 7.249, 5.194], [-4.117, 10.591, 7.298], [-6.129, 9.0, 7.101], [-4.285, 4.512, 7.202], [0.05, 4.593, 7.222], [-2.096, 3.04, 7.205], [-2.24, 8.776, 7.305], [-4.596, 5.0, 9.609], [0.308, 5.132, 9.634], [2.607, 6.751, 9.716], [-3.358, 7.513, 9.708], [-0.394, 7.855, 9.722], [-7.175, 5.671, 9.774], [-6.129, 8.731, 9.798], [-1.961, 3.719, 9.852], [-3.709, 3.488, 11.478], [0.885, 6.66, 11.522], [-4.395, 8.791, 11.534], [-0.936, 2.365, 11.585], [-6.652, 7.232, 11.627], [3.612, 5.557, 11.6], [-1.847, 7.732, 11.644], [-2.101, 10.407, 11.679], [1.29, 3.993, 11.69], [-3.969, 6.156, 11.711], [-1.34, 5.092, 11.705], [-5.043, 7.404, 13.705], [2.523, 6.838, 13.71], [0.634, 2.535, 13.733], [-2.024, 3.599, 13.718], [-4.645, 4.673, 13.735], [-0.098, 7.923, 13.732], [-5.389, 10.068, 13.736], [0.268, 5.257, 13.739], [-7.3, 5.75, 13.75], [-2.785, 8.986, 13.759], [-2.373, 6.296, 13.772], [-3.614, 3.463, 15.837], [-4.02, 6.15, 15.842], [-6.639, 7.211, 15.841], [-0.988, 2.386, 15.832], [-1.717, 7.756, 15.837], [-4.39, 8.827, 15.843], [1.289, 3.999, 15.838], [-1.349, 5.052, 15.843], [-2.109, 10.435, 15.849], [3.545, 5.613, 15.838], [0.918, 6.688, 15.835], [-4.645, 4.697, 17.951], [-5.025, 7.378, 17.952], [0.634, 2.549, 17.942], [-1.997, 3.617, 17.954], [-2.756, 8.984, 17.947], [-5.406, 10.062, 17.95], [0.268, 5.233, 17.946], [-2.381, 6.302, 17.938], [-7.294, 5.765, 17.948], [2.532, 6.846, 17.952], [-0.108, 7.914, 17.952], [-3.622, 3.464, 20.053], [-3.993, 6.145, 20.06], [-6.648, 7.218, 20.048], [-0.968, 2.386, 20.073], [-1.732, 7.749, 20.052], [-4.369, 8.829, 20.057], [1.287, 3.996, 20.051], [-1.352, 5.072, 20.054], [-2.106, 10.431, 20.058], [3.556, 5.614, 20.052], [0.917, 6.679, 20.055], [-4.64, 4.692, 22.162], [-5.041, 7.382, 22.152], [0.678, 2.544, 22.175], [-2.012, 3.632, 22.162], [-2.742, 8.972, 22.172], [-5.404, 10.074, 22.149], [0.264, 5.228, 22.166], [-2.37, 6.301, 22.169], [-7.288, 5.773, 22.16], [2.525, 6.829, 22.183], [-0.111, 7.916, 22.161]]}, "structure_relaxed_in_r2scan": {"lattice_angstrom": [[4.156, 5.901, 0.0], [-8.311, 5.901, 0.0], [-3.481, -1.175, 39.961]], "species": ["Ru", "Ru", "Ru", "Ru", "Ru", "Ru", "Ru", "Ru", "Ru", "Ru", "Ru", "Ru", "Ru", "Ru", "Ru", "Ru", "Ru", "Ru", "Ru", "Ru", "Ru", "Ru", "As", "As", "As", "As", "Al", "Al", "As", "Al", "As", "In", "As", "As", "In", "In", "Al", "Al", "Al", "As", "As", "As", "As", "As", "As", "In", "In", "In", "Al", "As", "Al", "As", "Al", "As", "As", "As", "As", "In", "In", "In", "Al", "As", "Al", "As", "Al", "As", "As", "As", "As", "In", "In", "In", "Al", "As", "Al", "As", "Al", "As", "As", "In", "As", "As", "In", "In", "Al", "Al", "As", "As", "As", "As", "As", "As", "Ru", "Ru", "Ru", "Ru", "Ru", "Ru", "Ru", "Ru", "Ru", "Ru", "Ru", "Ru", "Ru", "Ru", "Ru", "Ru", "Ru", "Ru", "Ru", "Ru", "Ru", "Ru", "Ru", "Ru", "Ru", "Ru", "Ru", "Ru", "Ru", "Ru", "Ru", "Ru", "Ru", "Ru", "Ru", "Ru", "Ru", "Ru", "Ru", "Ru", "Ru", "Ru", "Ru", "Ru", "Ru", "Ru", "Ru", "Ru", "Ru", "Ru", "Ru", "Ru", "Ru", "Ru", "Ru", "Ru", "Ru", "Ru", "Ru", "Ru", "Ru", "Ru", "Ru", "Ru", "Ru", "Ru"], "cartesian_positions_angstrom": [[-5.072, 4.09, -15.772], [-5.812, 9.453, -15.77], [-2.808, 5.695, -15.757], [0.17, 1.942, -15.735], [2.129, 6.242, -15.736], [-3.545, 11.082, -15.731], [-2.389, 2.994, -15.734], [-5.428, 6.755, -15.754], [-0.541, 7.323, -15.754], [-0.176, 4.595, -15.731], [-3.152, 8.352, -15.73], [-3.496, 4.258, -13.729], [-1.212, 5.914, -13.726], [-4.212, 9.58, -13.717], [1.493, 4.764, -13.731], [-6.42, 8.01, -13.713], [-6.062, 5.291, -13.655], [-1.532, 8.531, -13.708], [1.042, 7.424, -13.634], [3.741, 6.346, -13.548], [-0.719, 3.209, -13.47], [-3.726, 6.916, -13.399], [-2.57, 3.065, -11.882], [-4.96, 8.28, -11.803], [2.079, 6.101, -11.746], [0.458, 1.91, -11.761], [-3.433, 10.908, -11.7], [-0.187, 4.93, -11.69], [-1.936, 7.176, -11.7], [-4.572, 5.221, -11.665], [-4.026, 10.462, -9.319], [-6.167, 8.905, -9.375], [-4.276, 4.574, -9.278], [-0.011, 4.522, -9.268], [-2.066, 8.682, -9.35], [-2.148, 3.017, -9.232], [-4.091, 11.813, -7.272], [0.001, 5.896, -7.25], [-4.213, 5.91, -7.24], [2.088, 7.203, -7.279], [-6.224, 7.304, -7.298], [-2.092, 7.178, -7.235], [-4.156, 4.554, -5.194], [-4.156, 10.455, -5.194], [0.0, 4.554, -5.194], [-2.078, 8.852, -5.194], [2.078, 2.951, -5.194], [-2.078, 2.951, -5.194], [-4.156, 5.901, -3.117], [-2.078, 7.249, -3.117], [4.156, 5.901, -3.117], [-6.233, 7.249, -3.117], [0.0, 5.901, -3.117], [2.078, 7.249, -3.117], [-4.156, 4.554, -1.039], [-4.156, 10.455, -1.039], [0.0, 4.554, -1.039], [-2.078, 8.852, -1.039], [2.078, 2.951, -1.039], [-2.078, 2.951, -1.039], [-4.156, 5.901, 1.039], [-2.078, 7.249, 1.039], [4.156, 5.901, 1.039], [-6.233, 7.249, 1.039], [0.0, 5.901, 1.039], [2.078, 7.249, 1.039], [-4.156, 4.554, 3.117], [-4.156, 10.455, 3.117], [0.0, 4.554, 3.117], [-2.078, 8.852, 3.117], [2.078, 2.951, 3.117], [-2.078, 2.951, 3.117], [-4.156, 5.901, 5.194], [-2.078, 7.249, 5.194], [4.156, 5.901, 5.194], [-6.233, 7.249, 5.194], [0.0, 5.901, 5.194], [2.078, 7.249, 5.194], [-4.195, 10.608, 7.278], [-6.171, 8.997, 7.093], [-4.295, 4.522, 7.224], [0.01, 4.587, 7.24], [-2.128, 3.006, 7.244], [-2.292, 8.861, 7.235], [-4.604, 4.995, 9.644], [0.33, 5.115, 9.665], [2.649, 6.766, 9.743], [-3.302, 7.589, 9.748], [-0.346, 7.848, 9.759], [-7.13, 5.725, 9.789], [-6.12, 8.723, 9.816], [-1.945, 3.711, 9.882], [-3.699, 3.5, 11.517], [0.917, 6.66, 11.545], [-4.403, 8.796, 11.592], [-0.915, 2.367, 11.63], [-6.627, 7.264, 11.686], [3.638, 5.576, 11.632], [-1.812, 7.749, 11.686], [-2.09, 10.432, 11.702], [1.324, 3.985, 11.735], [-3.956, 6.186, 11.738], [-1.322, 5.112, 11.731], [-5.025, 7.389, 13.753], [2.543, 6.854, 13.722], [0.641, 2.548, 13.763], [-1.996, 3.614, 13.735], [-4.644, 4.687, 13.74], [-0.073, 7.931, 13.749], [-5.366, 10.083, 13.761], [0.291, 5.271, 13.753], [-7.262, 5.767, 13.771], [-2.747, 9.002, 13.782], [-2.344, 6.301, 13.774], [-3.605, 3.466, 15.832], [-3.995, 6.142, 15.853], [-6.637, 7.212, 15.852], [-0.976, 2.39, 15.847], [-1.691, 7.752, 15.821], [-4.368, 8.831, 15.832], [1.298, 4.005, 15.843], [-1.334, 5.057, 15.84], [-2.101, 10.44, 15.851], [3.564, 5.614, 15.827], [0.928, 6.683, 15.833], [-4.634, 4.692, 17.926], [-5.011, 7.384, 17.934], [0.65, 2.552, 17.926], [-1.993, 3.62, 17.935], [-2.746, 8.977, 17.929], [-5.39, 10.069, 17.93], [0.277, 5.23, 17.934], [-2.36, 6.305, 17.922], [-7.295, 5.763, 17.945], [2.548, 6.838, 17.933], [-0.105, 7.913, 17.947], [-3.623, 3.454, 20.037], [-4.005, 6.141, 20.043], [-6.655, 7.205, 20.028], [-0.986, 2.38, 20.064], [-1.74, 7.749, 20.038], [-4.382, 8.828, 20.04], [1.285, 3.992, 20.042], [-1.359, 5.062, 20.041], [-2.12, 10.431, 20.04], [3.548, 5.612, 20.048], [0.915, 6.677, 20.03], [-4.652, 4.681, 22.122], [-5.035, 7.382, 22.116], [0.658, 2.54, 22.138], [-2.02, 3.628, 22.14], [-2.75, 8.974, 22.137], [-5.421, 10.053, 22.135], [0.263, 5.22, 22.128], [-2.383, 6.297, 22.124], [-7.302, 5.757, 22.156], [2.501, 6.831, 22.159], [-0.116, 7.907, 22.132]]}}], "notes_on_the_results": {"notes": ["in cells 1 and 2 the two interfaces together are rich in the semiconductor's anions, as the search could choose among a face's endings and add atoms; a real contact with fewer to draw on could have another barrier", "at electron barriers under 0.08 eV the Fermi level is inside r²SCAN's own conduction band, whose electrons may hold the barrier up", "the search could add or remove atoms at the chemical potentials given, as if from a reservoir, and the interface energy includes what that gained; had the two crystals been their only source, with pure elements left over or the alloy's proportions shifted, the same cells would give 1.30 J/m², or less if those elements reacted in turn"]}, "run_times": ["structure search with the learned potential PET-MAD, 3 runs (158 to 204 atoms): 822 to 1,061 s each on 16 vCPUs (AMD EPYC).", "r²SCAN relaxation in our DFT code (204 atoms): 363 s on 60 vCPUs (AMD EPYC).", "r²SCAN single point in our DFT code (204 atoms): 579 s on 60 vCPUs (AMD EPYC).", "r²SCAN relaxation in our DFT code (158 atoms): 167 s on 16 vCPUs (AMD EPYC).", "r²SCAN single point in our DFT code (158 atoms): 174 s on 60 vCPUs (AMD EPYC)."]}